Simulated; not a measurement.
{"formula": "TlUBr6", "space_group": "Cc", "property": "Bader charges", "method": {"name": "r²SCAN+rVV10, with Bader's analysis of the density", "program": "our DFT code", "known_error": "In our tests on over 100 crystals, our DFT code's and VASP's mean charges of an element differed by 0.01 e in the median, and by about 0.3 e at most, in perchlorates, where our DFT code's match a calculation with all the electrons."}, "notes": ["A Bader charge is not an oxidation state: in a salt it's usually smaller, and in an alloy it also counts how the atoms share the space.", "Our own script averages the atoms' charges, and gives any maximum of the density on a bond between two like atoms of a non-metal or metalloid to those atoms.", "The values leave out spin–orbit coupling.", "The remaining notes are on the crystal's structure and ground state.", "A partly filled 5f shell has several states in r²SCAN, and a calculation can end in one that is up to 0.1 eV per atom above the lowest, with another gap and another ranking of the magnetic orders.", "The ground state's moments on uranium are the spins alone, without the orbital moments that spin–orbit coupling brings. The real moments on uranium, and their order, may be quite different, or they may vanish.", "r²SCAN puts the filled 5f levels of uranium too high and the empty ones too low, so the real gap may be much wider than r²SCAN's, as it was by 1.5 to 2 eV in our tests of three dioxides.", "With spin–orbit coupling a gap in r²SCAN+rVV10 is usually too narrow, so it needn't be nearer the real one than the gap without.", "r²SCAN+rVV10 can choose the wrong magnetic order, or give one to a crystal that really has none."], "caution": "The crystal's structure or ground state is in some doubt; see the notes after the results.", "values": {"mean_charges_e": {"Tl": 0.73, "U": 2.26, "Br": -0.5}, "mean_basin_volumes_Å3": {"Tl": 32.4, "U": 18.6, "Br": 38.2}}, "structure": {"cell": {"a": 7.482, "b": 12.94, "c": 12.617, "beta": 102.5}, "sites": [["Tl", "4a", 0, 0.0947, 0], ["U", "4a", 0.0284, 0.4269, 0.0876], ["Br", "4a", 0.0525, 0.4029, 0.4694], ["Br", "4a", 0.1984, 0.3174, 0.9566], ["Br", "4a", 0.2048, 0.1211, 0.4572], ["Br", "4a", 0.3576, 0.4688, 0.2181], ["Br", "4a", 0.3538, 0.0453, 0.2061], ["Br", "4a", 0.4878, 0.242, 0.703]], "relaxed_in": "r²SCAN+rVV10", "starting_structure": "a guess, made by putting other elements into another crystal's structure, and relaxing or resizing it with learned potentials"}, "ground_state": {"method": "r²SCAN+rVV10", "program": "our DFT code", "energy_above_hull_meV_per_atom": 0, "magnetic_order": "antiferromagnetic", "kind_of_order_is_decided_in_this_method": false}, "notes_on_the_results": {"notes": ["The basins leave out 6% of the cell, where the density is under 0.001 electrons per bohr³.", "The remaining notes are on the crystal's structure and ground state.", "The crystal's relaxation moved far from the starting structure.", "The crystal's strongest bonds, judged by their lengths, formed layers before its relaxation, and now form a three-dimensional network.", "The magnetic order is undecided, since the lowest states are too close to rank with confidence."]}, "run_times": {"this_property": ["Our DFT code, r²SCAN+rVV10 single point with Bader charges (16 atoms, 63 k-points, spin-polarised): 3.3 min on 16 vCPUs (Intel Xeon)."]}}